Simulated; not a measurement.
{"formula": "MgZrIrIn", "space_group": "F-43m", "property": "second-order optical susceptibility", "method": {"name": "r²SCAN perturbation theory to third order, for the electrons at low frequency with the ions held", "program": "The DFT code, with our own scripts for the figures over directions", "known_error": "In our tests on CdTe, ZnGeP₂, GaAs and ZnO, whose gaps in r²SCAN are under 1.5 eV, the largest entries were 1.2, 1.2, 1.35 and 3.2 times those measured with infrared light (ZnO's by Zu et al., arXiv:2304.14532), and a smaller entry was far rougher."}, "notes": ["The response has local fields but no excitons, and keeps r²SCAN's own gap, which is about 1.1 eV on its k-mesh, though a mesh can miss the band edges.", "d is half of χ⁽²⁾, in Voigt's notation with x, y and z along a, b and c. Symmetry, and Kleinman's at low frequency, gives the entries that aren't listed, and all change sign in the inverted crystal.", "A powder's d is Kurtz and Perry's root mean square over orientations, which ignores phase matching. The largest d is a size, without its sign.", "A direction in square brackets is a lattice vector's.", "The values leave out spin–orbit coupling.", "The remaining notes are on the crystal's structure and ground state.", "In an intermetallic compound, boride, carbide or silicide of a transition metal, the gap in r²SCAN can be too wide as well as too narrow."], "values": {"powder_d_pm_per_V": 25.1, "largest_d_with_pump_and_harmonic_polarised_alike_pm_per_V": 34.3, "light_polarised_for_that_d": "along [111]", "d_pm_per_V": {"d14": -29.7}, "refractive_index": 4.311, "miller_ratio_pm_per_V": 0.005}, "structure": {"cell": {"a": 6.596}, "sites": [["Mg", "4a", 0, 0, 0], ["Zr", "4c", 0.25, 0.25, 0.25], ["Ir", "4b", 0.5, 0.5, 0.5], ["In", "4d", 0.75, 0.75, 0.75]], "relaxed_in": "r²SCAN", "starting_structure": "a calculated one from the Open Quantum Materials Database"}, "ground_state": {"method": "r²SCAN", "program": "dft", "energy_above_hull_meV_per_atom": 28, "magnetic_order": "none"}, "notes_on_the_results": {"notes": ["Miller's ratio is the powder's d over the cube of the mean linear susceptibility. The run bounds its own numerical error at 0.01 pm/V in an entry of d."]}, "run_times": {"this_property": ["r²SCAN DFPT Raman tensors and χ⁽²⁾ with their ground state (4 atoms, 5×5×5 k-mesh, 7×7×7 k-mesh for the density and further k-points of its own for the field's response): 46 s on 16 vCPUs (Intel Xeon)."]}}